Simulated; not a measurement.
{"series": "exchange with a surface group, as the crystal changes (reaction: PH₃(g) + Cl* → PH₂* + HCl(g); face: (110); cover of the other sites: none; other atom's group: H)", "what_changes": "the crystal", "about": "These values are gathered from the members' own records, and the series may have further members that aren't given here. A pair of members is compared in the methods that have both. The methods disagree on it if two put it in opposite orders, each by more than any stated margin, and it's otherwise too close to tell if one is within that margin. Signs are counted likewise. A percentage is null where the mean size is within the margin. Agreement between methods doesn't show that they're right.", "quantities": [{"quantity": "the barrier from the lowest earlier minimum on the surface to the saddle, in eV", "methods_and_checks": ["Plane-wave PAW DFT on slabs in the DFT code, with no zero-point terms. A learned potential proposed the structures, r²SCAN+rVV10 converged them, and any other method is a single point on those. This sort of step hasn't been checked against measurements. Where 17 of our saddles' energies from the gas were set against experiments, mostly for small molecules on silicon and metals, r²SCAN+rVV10 was off by 0.38 eV on average (70% of their mean size), and too low in 16. On the same structures the error was 0.30 eV (55%) in rev-vdW-DF2, 0.28 eV (51%) in RPBE. RPBE has no dispersion term, so can put a state that dispersion binds, as it does a large adsorbed molecule, far too high. The methods' agreement is therefore also counted without it."], "members": [{"member": "AlSb, at a surface Al atom", "note": "The path rises with no saddle."}, {"member": "GaAs, at a surface Ga atom", "note": "The path rises with no saddle."}, {"member": "GaSb, at a surface Ga atom", "note": "Its own record lists a doubt. Its saddle is very loose, or another motion's.", "r²SCAN+rVV10": 1.19, "HSE06-D3(BJ)": 1.18, "rev-vdW-DF2": 1.06, "RPBE": 1.04, "ωB97M-V": 1.18}, {"member": "InAs, at a surface In atom", "note": "The path rises with no saddle."}, {"member": "InSb, at a surface In atom", "note": "Its own record lists a doubt. It counts from the gas bound at another site. In its lowest product the fragment is on a neighbouring In atom, and the group's own site is bare, so the reaction energy includes any difference between those sites. Its saddle is very loose, or another motion's.", "r²SCAN+rVV10": 1.29, "HSE06-D3(BJ)": 1.28, "rev-vdW-DF2": 1.15, "RPBE": 1.16, "ωB97M-V": 1.36}], "agreement": {"margin": 0.03, "all methods but RPBE": {"on_each_member's_sign": {"agree": 2, "disagree": 0}, "on_each_pair's_order": {"agree": 1, "disagree": 0}}, "all methods": {"on_each_member's_sign": {"agree": 2, "disagree": 0}, "on_each_pair's_order": {"agree": 1, "disagree": 0}}, "HSE06-D3(BJ) against r²SCAN+rVV10": {"on_each_member's_sign": {"agree": 2, "disagree": 0}, "on_each_pair's_order": {"agree": 1, "disagree": 0}, "mean_difference": -0.01, "mean_absolute_difference_as_percent_of_the_mean_size": 0.8, "mean_absolute_difference_in_changes_between_members_as_percent_of_their_mean_size": 0.0}, "rev-vdW-DF2 against r²SCAN+rVV10": {"on_each_member's_sign": {"agree": 2, "disagree": 0}, "on_each_pair's_order": {"agree": 1, "disagree": 0}, "mean_difference": -0.135, "mean_absolute_difference_as_percent_of_the_mean_size": 10.9, "mean_absolute_difference_in_changes_between_members_as_percent_of_their_mean_size": 10.0}, "ωB97M-V against r²SCAN+rVV10": {"on_each_member's_sign": {"agree": 2, "disagree": 0}, "on_each_pair's_order": {"agree": 1, "disagree": 0}, "mean_difference": 0.03, "mean_absolute_difference_as_percent_of_the_mean_size": 3.2, "mean_absolute_difference_in_changes_between_members_as_percent_of_their_mean_size": 80.0}, "RPBE against r²SCAN+rVV10": {"on_each_member's_sign": {"agree": 2, "disagree": 0}, "on_each_pair's_order": {"agree": 1, "disagree": 0}, "mean_difference": -0.14, "mean_absolute_difference_as_percent_of_the_mean_size": 11.3, "mean_absolute_difference_in_changes_between_members_as_percent_of_their_mean_size": 20.0}}}, {"quantity": "the largest rise on the whole way from the reactants to the products, any desorption included, in eV", "methods_and_checks": ["Plane-wave PAW DFT on slabs in the DFT code, with no zero-point terms. A learned potential proposed the structures, r²SCAN+rVV10 converged them, and any other method is a single point on those. This sort of step hasn't been checked against measurements. Where 17 of our saddles' energies from the gas were set against experiments, mostly for small molecules on silicon and metals, r²SCAN+rVV10 was off by 0.38 eV on average (70% of their mean size), and too low in 16. On the same structures the error was 0.30 eV (55%) in rev-vdW-DF2, 0.28 eV (51%) in RPBE. RPBE has no dispersion term, so can put a state that dispersion binds, as it does a large adsorbed molecule, far too high. The methods' agreement is therefore also counted without it."], "members": [{"member": "AlSb, at a surface Al atom", "note": "No saddle was found.", "r²SCAN+rVV10": 2.3, "HSE06-D3(BJ)": 2.34, "rev-vdW-DF2": 2.07, "RPBE": 1.65, "ωB97M-V": 2.28}, {"member": "GaAs, at a surface Ga atom", "note": "No saddle was found. Its own record lists a doubt.", "r²SCAN+rVV10": 1.81, "HSE06-D3(BJ)": 1.84, "rev-vdW-DF2": 1.56, "RPBE": 1.09, "ωB97M-V": 1.79}, {"member": "GaSb, at a surface Ga atom", "note": "Its own record lists a doubt.", "r²SCAN+rVV10": 1.73, "HSE06-D3(BJ)": 1.78, "rev-vdW-DF2": 1.5, "RPBE": 1.05, "ωB97M-V": 1.73}, {"member": "InAs, at a surface In atom", "note": "No saddle was found.", "r²SCAN+rVV10": 1.66, "HSE06-D3(BJ)": 1.69, "rev-vdW-DF2": 1.45, "RPBE": 1.02, "ωB97M-V": 1.67}, {"member": "InSb, at a surface In atom", "note": "Its own record lists a doubt. It counts from the gas bound at another site. In its lowest product the fragment is on a neighbouring In atom, and the group's own site is bare, so the reaction energy includes any difference between those sites.", "r²SCAN+rVV10": 1.83, "HSE06-D3(BJ)": 1.88, "rev-vdW-DF2": 1.59, "RPBE": 1.21, "ωB97M-V": 1.9}], "agreement": {"margin": 0.03, "all methods but RPBE": {"on_each_member's_sign": {"agree": 5, "disagree": 0}, "on_each_pair's_order": {"agree": 9, "disagree": 0, "too_close_to_tell": 1}}, "all methods": {"on_each_member's_sign": {"agree": 5, "disagree": 0}, "on_each_pair's_order": {"agree": 8, "disagree": 0, "too_close_to_tell": 2}}, "HSE06-D3(BJ) against r²SCAN+rVV10": {"on_each_member's_sign": {"agree": 5, "disagree": 0}, "on_each_pair's_order": {"agree": 9, "disagree": 0, "too_close_to_tell": 1}, "mean_difference": 0.04, "mean_absolute_difference_as_percent_of_the_mean_size": 2.1, "mean_absolute_difference_in_changes_between_members_as_percent_of_their_mean_size": 4.3}, "rev-vdW-DF2 against r²SCAN+rVV10": {"on_each_member's_sign": {"agree": 5, "disagree": 0}, "on_each_pair's_order": {"agree": 9, "disagree": 0, "too_close_to_tell": 1}, "mean_difference": -0.232, "mean_absolute_difference_as_percent_of_the_mean_size": 12.4, "mean_absolute_difference_in_changes_between_members_as_percent_of_their_mean_size": 6.5}, "ωB97M-V against r²SCAN+rVV10": {"on_each_member's_sign": {"agree": 5, "disagree": 0}, "on_each_pair's_order": {"agree": 9, "disagree": 0, "too_close_to_tell": 1}, "mean_difference": 0.008, "mean_absolute_difference_as_percent_of_the_mean_size": 1.3, "mean_absolute_difference_in_changes_between_members_as_percent_of_their_mean_size": 15.2}, "RPBE against r²SCAN+rVV10": {"on_each_member's_sign": {"agree": 5, "disagree": 0}, "on_each_pair's_order": {"agree": 8, "disagree": 0, "too_close_to_tell": 2}, "mean_difference": -0.662, "mean_absolute_difference_as_percent_of_the_mean_size": 35.5, "mean_absolute_difference_in_changes_between_members_as_percent_of_their_mean_size": 17.4}}}, {"quantity": "the saddle's energy from the gas, in eV", "methods_and_checks": ["Plane-wave PAW DFT on slabs in the DFT code, with no zero-point terms. A learned potential proposed the structures, r²SCAN+rVV10 converged them, and any other method is a single point on those. This sort of step hasn't been checked against measurements. Where 17 of our saddles' energies from the gas were set against experiments, mostly for small molecules on silicon and metals, r²SCAN+rVV10 was off by 0.38 eV on average (70% of their mean size), and too low in 16. On the same structures the error was 0.30 eV (55%) in rev-vdW-DF2, 0.28 eV (51%) in RPBE. RPBE has no dispersion term, so can put a state that dispersion binds, as it does a large adsorbed molecule, far too high. The methods' agreement is therefore also counted without it."], "members": [{"member": "AlSb, at a surface Al atom", "note": "The path rises with no saddle."}, {"member": "GaAs, at a surface Ga atom", "note": "The path rises with no saddle."}, {"member": "GaSb, at a surface Ga atom", "note": "Its own record lists a doubt. Its saddle is very loose, or another motion's.", "r²SCAN+rVV10": 0.21, "HSE06-D3(BJ)": 0.03, "rev-vdW-DF2": 0.27, "RPBE": 0.74, "ωB97M-V": 0.2}, {"member": "InAs, at a surface In atom", "note": "The path rises with no saddle."}, {"member": "InSb, at a surface In atom", "note": "Its own record lists a doubt. In its lowest product the fragment is on a neighbouring In atom, and the group's own site is bare, so the reaction energy includes any difference between those sites. Its saddle is very loose, or another motion's.", "r²SCAN+rVV10": 0.45, "HSE06-D3(BJ)": 0.3, "rev-vdW-DF2": 0.47, "RPBE": 0.92, "ωB97M-V": 0.49}], "agreement": {"margin": 0.03, "all methods but RPBE": {"on_each_member's_sign": {"agree": 1, "disagree": 0, "too_close_to_tell": 1}, "on_each_pair's_order": {"agree": 1, "disagree": 0}}, "all methods": {"on_each_member's_sign": {"agree": 1, "disagree": 0, "too_close_to_tell": 1}, "on_each_pair's_order": {"agree": 1, "disagree": 0}}, "HSE06-D3(BJ) against r²SCAN+rVV10": {"on_each_member's_sign": {"agree": 1, "disagree": 0, "too_close_to_tell": 1}, "on_each_pair's_order": {"agree": 1, "disagree": 0}, "mean_difference": -0.165, "mean_absolute_difference_as_percent_of_the_mean_size": 50.0, "mean_absolute_difference_in_changes_between_members_as_percent_of_their_mean_size": 12.5}, "rev-vdW-DF2 against r²SCAN+rVV10": {"on_each_member's_sign": {"agree": 2, "disagree": 0}, "on_each_pair's_order": {"agree": 1, "disagree": 0}, "mean_difference": 0.04, "mean_absolute_difference_as_percent_of_the_mean_size": 12.1, "mean_absolute_difference_in_changes_between_members_as_percent_of_their_mean_size": 16.7}, "ωB97M-V against r²SCAN+rVV10": {"on_each_member's_sign": {"agree": 2, "disagree": 0}, "on_each_pair's_order": {"agree": 1, "disagree": 0}, "mean_difference": 0.015, "mean_absolute_difference_as_percent_of_the_mean_size": 7.6, "mean_absolute_difference_in_changes_between_members_as_percent_of_their_mean_size": 20.8}, "RPBE against r²SCAN+rVV10": {"on_each_member's_sign": {"agree": 2, "disagree": 0}, "on_each_pair's_order": {"agree": 1, "disagree": 0}, "mean_difference": 0.5, "mean_absolute_difference_as_percent_of_the_mean_size": 151.5, "mean_absolute_difference_in_changes_between_members_as_percent_of_their_mean_size": 25.0}}}, {"quantity": "the adsorption energy, in eV", "methods_and_checks": ["Plane-wave PAW DFT on slabs in the DFT code, with no zero-point terms. A learned potential proposed the structures, r²SCAN+rVV10 converged them, and any other method is a single point on those. This sort of step hasn't been checked against measurements. Where 17 of our saddles' energies from the gas were set against experiments, mostly for small molecules on silicon and metals, r²SCAN+rVV10 was off by 0.38 eV on average (70% of their mean size), and too low in 16. On the same structures the error was 0.30 eV (55%) in rev-vdW-DF2, 0.28 eV (51%) in RPBE. RPBE has no dispersion term, so can put a state that dispersion binds, as it does a large adsorbed molecule, far too high. The methods' agreement is therefore also counted without it."], "members": [{"member": "AlSb, at a surface Al atom", "r²SCAN+rVV10": -1.17, "HSE06-D3(BJ)": -1.34, "rev-vdW-DF2": -1.01, "RPBE": -0.56, "ωB97M-V": -1.14}, {"member": "GaAs, at a surface Ga atom", "note": "Its own record lists a doubt.", "r²SCAN+rVV10": -1.06, "HSE06-D3(BJ)": -1.2, "rev-vdW-DF2": -0.86, "RPBE": -0.34, "ωB97M-V": -1.03}, {"member": "GaSb, at a surface Ga atom", "note": "Its own record lists a doubt.", "r²SCAN+rVV10": -0.98, "HSE06-D3(BJ)": -1.15, "rev-vdW-DF2": -0.79, "RPBE": -0.31, "ωB97M-V": -0.98}, {"member": "InAs, at a surface In atom", "r²SCAN+rVV10": -0.91, "HSE06-D3(BJ)": -1.05, "rev-vdW-DF2": -0.75, "RPBE": -0.28, "ωB97M-V": -0.91}, {"member": "InSb, at a surface In atom", "note": "Its own record lists a doubt. In its lowest product the fragment is on a neighbouring In atom, and the group's own site is bare, so the reaction energy includes any difference between those sites.", "r²SCAN+rVV10": -0.84, "HSE06-D3(BJ)": -0.98, "rev-vdW-DF2": -0.68, "RPBE": -0.24, "ωB97M-V": -0.86}], "agreement": {"margin": 0.03, "all methods but RPBE": {"on_each_member's_sign": {"agree": 5, "disagree": 0}, "on_each_pair's_order": {"agree": 10, "disagree": 0}}, "all methods": {"on_each_member's_sign": {"agree": 5, "disagree": 0}, "on_each_pair's_order": {"agree": 8, "disagree": 0, "too_close_to_tell": 2}}, "HSE06-D3(BJ) against r²SCAN+rVV10": {"on_each_member's_sign": {"agree": 5, "disagree": 0}, "on_each_pair's_order": {"agree": 10, "disagree": 0}, "mean_difference": -0.152, "mean_absolute_difference_as_percent_of_the_mean_size": 15.3, "mean_absolute_difference_in_changes_between_members_as_percent_of_their_mean_size": 11.1}, "rev-vdW-DF2 against r²SCAN+rVV10": {"on_each_member's_sign": {"agree": 5, "disagree": 0}, "on_each_pair's_order": {"agree": 10, "disagree": 0}, "mean_difference": 0.174, "mean_absolute_difference_as_percent_of_the_mean_size": 17.5, "mean_absolute_difference_in_changes_between_members_as_percent_of_their_mean_size": 13.6}, "ωB97M-V against r²SCAN+rVV10": {"on_each_member's_sign": {"agree": 5, "disagree": 0}, "on_each_pair's_order": {"agree": 10, "disagree": 0}, "mean_difference": 0.008, "mean_absolute_difference_as_percent_of_the_mean_size": 1.6, "mean_absolute_difference_in_changes_between_members_as_percent_of_their_mean_size": 16.0}, "RPBE against r²SCAN+rVV10": {"on_each_member's_sign": {"agree": 5, "disagree": 0}, "on_each_pair's_order": {"agree": 8, "disagree": 0, "too_close_to_tell": 2}, "mean_difference": 0.646, "mean_absolute_difference_as_percent_of_the_mean_size": 65.1, "mean_absolute_difference_in_changes_between_members_as_percent_of_their_mean_size": 37.0}}}, {"quantity": "the reaction energy, in eV", "methods_and_checks": ["Plane-wave PAW DFT on slabs in the DFT code, with no zero-point terms. A learned potential proposed the structures, r²SCAN+rVV10 converged them, and any other method is a single point on those. This sort of step hasn't been checked against measurements. Where 17 of our saddles' energies from the gas were set against experiments, mostly for small molecules on silicon and metals, r²SCAN+rVV10 was off by 0.38 eV on average (70% of their mean size), and too low in 16. On the same structures the error was 0.30 eV (55%) in rev-vdW-DF2, 0.28 eV (51%) in RPBE. RPBE has no dispersion term, so can put a state that dispersion binds, as it does a large adsorbed molecule, far too high. The methods' agreement is therefore also counted without it."], "members": [{"member": "AlSb, at a surface Al atom", "r²SCAN+rVV10": 1.13, "HSE06-D3(BJ)": 1.0, "rev-vdW-DF2": 1.06, "RPBE": 1.09, "ωB97M-V": 1.14}, {"member": "GaAs, at a surface Ga atom", "note": "Its own record lists a doubt.", "r²SCAN+rVV10": 0.75, "HSE06-D3(BJ)": 0.64, "rev-vdW-DF2": 0.7, "RPBE": 0.75, "ωB97M-V": 0.76}, {"member": "GaSb, at a surface Ga atom", "note": "Its own record lists a doubt.", "r²SCAN+rVV10": 0.74, "HSE06-D3(BJ)": 0.64, "rev-vdW-DF2": 0.71, "RPBE": 0.75, "ωB97M-V": 0.75}, {"member": "InAs, at a surface In atom", "r²SCAN+rVV10": 0.75, "HSE06-D3(BJ)": 0.64, "rev-vdW-DF2": 0.69, "RPBE": 0.74, "ωB97M-V": 0.76}, {"member": "InSb, at a surface In atom", "note": "Its own record lists a doubt. In its lowest product the fragment is on a neighbouring In atom, and the group's own site is bare, so the reaction energy includes any difference between those sites.", "r²SCAN+rVV10": 0.77, "HSE06-D3(BJ)": 0.65, "rev-vdW-DF2": 0.72, "RPBE": 0.76, "ωB97M-V": 0.76}], "agreement": {"margin": 0.03, "all methods but RPBE": {"on_each_member's_sign": {"agree": 5, "disagree": 0}, "on_each_pair's_order": {"agree": 4, "disagree": 0, "too_close_to_tell": 6}}, "all methods": {"on_each_member's_sign": {"agree": 5, "disagree": 0}, "on_each_pair's_order": {"agree": 4, "disagree": 0, "too_close_to_tell": 6}}, "HSE06-D3(BJ) against r²SCAN+rVV10": {"on_each_member's_sign": {"agree": 5, "disagree": 0}, "on_each_pair's_order": {"agree": 4, "disagree": 0, "too_close_to_tell": 6}, "mean_difference": -0.114, "mean_absolute_difference_as_percent_of_the_mean_size": 13.8, "mean_absolute_difference_in_changes_between_members_as_percent_of_their_mean_size": 8.7}, "rev-vdW-DF2 against r²SCAN+rVV10": {"on_each_member's_sign": {"agree": 5, "disagree": 0}, "on_each_pair's_order": {"agree": 4, "disagree": 0, "too_close_to_tell": 6}, "mean_difference": -0.052, "mean_absolute_difference_as_percent_of_the_mean_size": 6.3, "mean_absolute_difference_in_changes_between_members_as_percent_of_their_mean_size": 11.2}, "ωB97M-V against r²SCAN+rVV10": {"on_each_member's_sign": {"agree": 5, "disagree": 0}, "on_each_pair's_order": {"agree": 4, "disagree": 0, "too_close_to_tell": 6}, "mean_difference": 0.006, "mean_absolute_difference_as_percent_of_the_mean_size": 1.2, "mean_absolute_difference_in_changes_between_members_as_percent_of_their_mean_size": 5.0}, "RPBE against r²SCAN+rVV10": {"on_each_member's_sign": {"agree": 5, "disagree": 0}, "on_each_pair's_order": {"agree": 4, "disagree": 0, "too_close_to_tell": 6}, "mean_difference": -0.01, "mean_absolute_difference_as_percent_of_the_mean_size": 1.7, "mean_absolute_difference_in_changes_between_members_as_percent_of_their_mean_size": 13.7}}}]}